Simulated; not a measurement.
{"formula": "Co3Cu2Ga8", "space_group": "Cmmm", "property": "magnetic ground state among collinear orders", "method": {"name": "r²SCAN", "program": "dft", "known_error": "On metals of V to Ni other than oxides and halides in our tests, it told rightly whether a magnet has a net moment or is an antiferromagnet in 82 of 96, made strong magnets' net moments 14% too large on average, and gave moments to 13 of 22 that have no magnetic order. Its competing phases and elements may have used any of our builds. Put on one zero, their energies agreed within 0.13 meV per atom in nine of ten, but about one magnetic run in fifty ended in another state."}, "notes": ["r²SCAN puts the magnetic metals Cr, Fe and Co too low in energy beside many of their compounds, so one that has been made can seem unstable, most of all where that element is among its competing phases."], "values": {"magnetic_order": "none", "kind_of_order_is_decided_in_this_method": true, "net_moment_μB_per_formula_unit": 0.0}, "structure": {"cell": {"a": 8.016, "b": 11.387, "c": 4.025}, "sites": [["Co", "2a", 0, 0, 0], ["Co", "4h", 0.2404, 0, 0.5], ["Cu", "4i", 0, 0.2459, 0], ["Ga", "4j", 0, 0.1268, 0.5], ["Ga", "4j", 0, 0.3832, 0.5], ["Ga", "8p", 0.2386, 0.3799, 0]], "relaxed_in": "r²SCAN", "starting_structure": "a calculated one from the Alexandria database"}, "ground_state": {"method": "r²SCAN", "program": "dft", "energy_above_hull_meV_per_atom": 62}, "notes_on_the_results": {"notes": ["No lower state came from starting with parallel or opposed spins. The first, coarse run had moments, which died in the relaxation."]}}